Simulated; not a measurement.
{"formula": "NiMnS4", "space_group": "C2/m", "property": "lattice thermal conductivity", "of": {"temperature_K": 300}, "method": {"name": "the phonons' Boltzmann equation with three-phonon, four-phonon and isotope scattering but none by electrons or spins, and wave-like tunnelling between branches, on forces from r²SCAN+rVV10", "program": "The DFT code, phono3py 4.13 and FourPhonon 1.3, with our own scripts for the force constants", "known_error": "In our test on six metals, against the lattice's part in published calculations that have the electrons' scattering, three came within 15% and three were about 2 to 4 times too high, and four carbides and nitrides that we checked for their high values were 4 to 9 times too high."}, "notes": ["The conductivity is a mean over directions, for the perfect lattice as it is at 0 K, whether or not that survives to this temperature.", "The force constants were fitted to the forces in 118 randomly displaced supercells, without the long-range forces of Born charges, which need a gap.", "Across weak bonds the value is the least sure: in three layered crystals, other random supercells moved it by 11 to 24%, and the ratio of the best direction to the worst by up to 37%.", "The forces are those of the antiferromagnetic state that was calculated, at 0 K. Heat that the spins carry is left out, and so is their scattering of phonons. That scattering would lower the lattice's part, above all where the spins are disordered.", "The strongest bonds set the cubic forces' share, which says little of a loosely held atom.", "The carriers' medians are weighted by the heat that each mode carries, and that of the free path needn't be the product of the other two. These medians follow whichever modes still carry the heat, so more scattering can raise them.", "The carriers' speed along a direction is only its part that way, and the figures that name no direction are of the mean.", "Branches are counted from the lowest at each wavevector.", "The phonons' mesh has 2,090 wavevectors, and a listed mode's share of the heat is that of all its equivalent wavevectors together. The modes nearest Γ also stand for the longer waves that the mesh misses, so their shares, and those of the lowest frequencies, depend on the mesh.", "The grains' walls are taken to scatter every phonon. The values by axis within one grain include tunnelling.", "The crystal is taken as perfectly ordered, and any mixing of its elements on one kind of site, as in a solid solution, would usually lower the conductivity, and greatly if their masses differ widely.", "An element's sites are numbered in the order in which the structure lists them.", "The heat capacity and the diffusivity too are the vibrations' alone.", "The supercells' electrons are smeared by 0.2 eV, which weakens any anomaly that comes from the Fermi surface.", "Wavevectors q are in the reciprocal axes of the conventional cell.", "The remaining notes are on the crystal's structure and ground state.", "Without a U, r²SCAN+rVV10 can turn an insulating sulfide or selenide with moments into a metal, as r²SCAN did GaV₄S₈ in our tests, though most such metals had no gap in HSE06 either.", "r²SCAN+rVV10 can give a metal moments that are too large, or that the real one lacks, and can choose the wrong order."], "values": {"conductivity_W_per_m_K": 37, "conductivity_by_axis_W_per_m_K": {"a": 12, "b": 61, "c": 46}, "principal_conductivities_W_per_m_K": [2.5, 46, 61], "isotopically_pure_conductivity_W_per_m_K": 38, "conductivity_in_100_nm_grains_W_per_m_K": 20, "conductivity_by_axis_within_one_100_nm_grain_W_per_m_K": {"a": 6.5, "b": 33, "c": 25}, "frequency_below_which_heat_is_carried_in_100_nm_grains_cm-1": {"50%": 105, "90%": 176}, "percent_of_heat_by_the_lowest_three_branches_in_100_nm_grains": 70, "lattice_thermal_diffusivity_mm2_per_s": 17, "isochoric_heat_capacity_MJ_per_m3_K": 2.11, "heat_carriers": {"median_free_path_nm": 78, "median_speed_km_per_s": 3.2, "median_lifetime_ps": 20, "percent_of_heat_capacity_that_carries_half_the_heat": 4.9}, "heat_carriers_along_the_best_direction": {"median_speed_km_per_s": 2.9, "median_lifetime_ps": 20, "percent_of_heat_capacity_that_carries_half_the_heat": 3.5}, "heat_carriers_along_the_worst_direction": {"median_speed_km_per_s": 0.89, "median_lifetime_ps": 37, "percent_of_heat_capacity_that_carries_half_the_heat": 0.49}, "frequency_below_which_heat_is_carried_cm-1": {"50%": 92, "90%": 157}, "percent_of_heat_by_frequency_cm-1": {"0 to 20": 2, "20 to 40": 11, "40 to 60": 12, "60 to 80": 16, "80 to 100": 16, "100 to 120": 16, "120 to 140": 11, "140 to 160": 6, "160 to 180": 3, "180 to 200": 2, "over 200": 4}, "percent_of_heat_by_branch": {"1": 20, "2": 27, "3": 32, "4": 8, "5": 6, "6": 3, "7 to 18": 3}, "modes_that_carry_the_most_heat": [{"branch": 3, "at": "q = (1/5, 0, −1/11)", "equivalent_wavevectors": 2, "frequency_cm-1": 32, "speed_km_per_s": 6.1, "lifetime_ps": 150, "percent_of_heat": 1.3}, {"branch": 3, "at": "q = (0, 1/19, 0)", "equivalent_wavevectors": 2, "frequency_cm-1": 34, "speed_km_per_s": 6.5, "lifetime_ps": 140, "percent_of_heat": 1.2}, {"branch": 3, "at": "q = (1/5, 1/19, 0)", "equivalent_wavevectors": 4, "frequency_cm-1": 37, "speed_km_per_s": 6.0, "lifetime_ps": 74, "percent_of_heat": 1.0}, {"branch": 3, "at": "q = (0, 1/19, 1/11)", "equivalent_wavevectors": 4, "frequency_cm-1": 46, "speed_km_per_s": 6.0, "lifetime_ps": 69, "percent_of_heat": 0.9}, {"branch": 3, "at": "q = (1/5, 1/19, −1/11)", "equivalent_wavevectors": 4, "frequency_cm-1": 48, "speed_km_per_s": 6.0, "lifetime_ps": 51, "percent_of_heat": 0.7}, {"branch": 3, "at": "q = (0, 0, 1/11)", "equivalent_wavevectors": 2, "frequency_cm-1": 34, "speed_km_per_s": 6.1, "lifetime_ps": 80, "percent_of_heat": 0.7}, {"branch": 2, "at": "q = (1/5, 1/19, 0)", "equivalent_wavevectors": 4, "frequency_cm-1": 21, "speed_km_per_s": 4.0, "lifetime_ps": 110, "percent_of_heat": 0.7}, {"branch": 2, "at": "q = (0, 0, 1/11)", "equivalent_wavevectors": 2, "frequency_cm-1": 19, "speed_km_per_s": 3.6, "lifetime_ps": 210, "percent_of_heat": 0.6}], "heat_capacity_weighted_anharmonic_linewidth_percent_of_frequency": 0.38, "cubic_forces_at_classical_thermal_displacements_percent_of_harmonic": 17, "four_phonon_percent_of_heat_carrying_phonons_scattering": 6, "tunnelling_percent_of_conductivity": 0}, "structure": {"cell": {"a": 12.15, "b": 3.341, "c": 5.774, "beta": 118.06}, "sites": [["Ni", "2a", 0, 0, 0], ["Mn", "2d", 0, 0.5, 0.5], ["S", "4i", 0.1179, 0, 0.4439], ["S", "4i", 0.3854, 0, 0.0459]], "relaxed_in": "r²SCAN+rVV10", "starting_structure": "a calculated one from the Alexandria database"}, "ground_state": {"method": "r²SCAN+rVV10", "program": "dft", "energy_above_hull_meV_per_atom": 85, "magnetic_order": "antiferromagnetic"}, "notes_on_the_results": {"notes": ["The direction of the lowest principal value lies along the normal to b and c.", "In r²SCAN+rVV10 the crystal has no gap, or one of under 0.1 eV. Heat that electrons carry, which is most of a good metal's, is left out, and so is their scattering of phonons. In our test, InAs, InSb and black phosphorus, whose calculated gaps are under 0.1 eV, came within 13% of their measured conductivities. Cu, TiC and θ-TaN came within 15% of the lattice's part in published calculations that have that scattering, but W was 4 times as high. Al was about 2 to 3.5 times as high as published even without it. TiN, HfN, TaC and NbC, which were checked for their high values, were 4 to 9 times as high as published lattice parts.", "The conductivity would be 8% higher without four-phonon scattering, and 15% lower in the relaxation-time approximation.", "Our own correction for the longest sound waves, which phono3py's mesh samples poorly, gives 4% of the conductivity.", "By the fitted force constants, the lowest optical mode at Γ is 123 cm⁻¹, moving the atoms mostly along a, with 53% of its kinetic energy on S (28% on S2 and 25% on S1), 26% on Mn and 21% on Ni; and the lowest mode of the waves that double the cell, at the zone-boundary point q = (1, 0, 0), is 31 cm⁻¹, moving the atoms mostly along c, with 51% of its kinetic energy on S (26% on S1 and 25% on S2), 25% on Ni and 23% on Mn. Under 40 cm⁻¹ the fit can be off by tens of cm⁻¹, and can hide a weak instability. A mode can be low because its atoms are heavy, so these shares needn't show which atom is held most loosely.", "A separate calculation of its harmonic spectrum, by frozen waves, found no imaginary mode at its own wavevectors."]}, "run_times": {"this_property": ["Drawing of randomly displaced supercells: 1 s on 4 vCPUs (AMD EPYC).", "r²SCAN+rVV10 single point, 122 runs (spin-polarised): from 30 s (36 atoms, 36 k-points) to 3.8 min (60 atoms, 32 k-points) on 16 vCPUs, summing to 2.9 h.", "phono3py and FourPhonon, phonon Boltzmann transport with three-phonon scattering and randomly sampled four-phonon processes, after a fit of force constants to given forces (6 atoms, 2,090 three-phonon q-points): 5.5 min on 16 vCPUs (AMD EPYC).", "Together these used 49 vCPU-hours."]}}